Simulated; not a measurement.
{"formula": "MoCoZn", "space_group": "I4mm", "property": "magnetic ground state among collinear orders", "method": {"name": "r²SCAN", "program": "dft", "known_error": "On metals of V to Ni other than oxides and halides in our tests, it told rightly whether a magnet has a net moment or is an antiferromagnet in 82 of 96, made strong magnets' net moments 14% too large on average, and gave moments to 13 of 22 that have no magnetic order. Its competing phases and elements may have used any of our builds. Put on one zero, their energies agreed within 0.13 meV per atom in nine of ten, but about one magnetic run in fifty ended in another state."}, "notes": ["The moments are spins alone, and a site's is that within a sphere whose radius is about 0.4 of its atom's shortest bond.", "r²SCAN puts the magnetic metals Cr, Fe and Co too low in energy beside many of their compounds, so one that has been made can seem unstable, most of all where that element is among its competing phases.", "Plain r²SCAN's moments in the antiferromagnetic metals that we tested were about right where the measured ones are large, but 1 to 2 μB too high where those are about 2 μB or less. Plain r²SCAN also gives moments, small or large, to many metals that have no magnetic order."], "caution": "Some of these results are doubtful; see the notes after them.", "structure": {"cell": {"a": 2.76, "c": 10.442}, "sites": [["Mo", "2a", 0, 0, 0], ["Co", "2a", 0, 0, 0.3413], ["Zn", "2a", 0, 0, 0.6881]], "relaxed_in": "r²SCAN", "starting_structure": "a calculated one from the Alexandria database"}, "values": {"magnetic_order": "antiferromagnetic", "kind_of_order_is_decided_in_this_method": true, "net_moment_μB_per_formula_unit": 0.0, "site_moments_μB": {"Mo": [0.08, -0.08], "Co": [1.55, -1.55]}, "list_of_orders": [{"order": "the ground state's order (spins opposed in all of the Co–Co pairs at 2.79 Å and half at 5.47 Å)", "energy_meV_per_magnetic_atom": -105}, {"order": "spins opposed in 3/4 of the Co–Co pairs at 2.79 Å and half at 5.47 Å", "energy_meV_per_magnetic_atom": -62}, {"order": "spins opposed in half of the Co–Co pairs at 2.79 Å and 3/4 at 5.47 Å", "energy_meV_per_magnetic_atom": -54}, {"order": "spins opposed in half of the Co–Co pairs at 2.79 Å and half at 5.47 Å", "energy_meV_per_magnetic_atom": -48}, {"order": "parallel spins", "energy_meV_per_magnetic_atom": 0}]}, "ground_state": {"method": "r²SCAN", "program": "dft", "energy_above_hull_meV_per_atom": 90}, "notes_on_the_results": {"notes": ["By their coarse meshes of k-points, the list's energies can be several meV off.", "Spins are opposed in all of the Co–Co pairs at 2.76 Å and in none at 3.90 Å. The spins form alternating (110) layers, 2.0 Å apart.", "This is the lowest state found from eight collinear starts. The list's distances and energies, per Co, are from rougher runs with fewer k-points, on the structure relaxed from parallel spins. With the two compared states relaxed and with the full k-points, this state lies 130 meV per Co below parallel spins. The list leaves out further states, from −40 up."]}}